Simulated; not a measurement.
{"series": "Reduction of Pt(IV) with n × chloride, at a net charge of 0, to Pt(II), with a proton for each electron", "what_changes": "the number of ligands, n", "about": "These values are gathered from the members' own records, and the series may have further members that aren't given here. A pair of members is compared in the methods that have both. The methods disagree on it if two put it in opposite orders, each by more than any stated margin, and it's otherwise too close to tell if one is within that margin. Signs are counted likewise. A percentage is null where the mean size is within the margin. Agreement between methods doesn't show that they're right.", "quantities": [{"quantity": "standard potential against the hydrogen electrode, in V, with 12 outer waters", "methods_and_checks": ["Single points in def2-TZVPD and SMD water, with any CCSD(T) in a local approximation (DLPNO) and near its basis limit, on B3LYP-D4's structures and vibrations of the lowest forms that a learned potential proposed, at 25 °C. Any CCSD(T) has ωB97M-V's outer waters. All methods share their arrangements, which scatter by about 6 kJ/mol a solute, so small differences between members may be chance. Against 76 potentials that were measured, or follow from measured constants, ωB97M-V's values with 12 outer waters were 0.20 V off on average (34% of their mean size), with a mean error of +0.12. The other methods' average misses were: PBE0-D3(BJ) 0.19, r²SCAN-D4 0.31, CCSD(T) 0.08 (on 12). Between like-charged cases that differ only in the ion or the ligand, the 104 changes were off by 35% of their measured mean size, and 96% of the 83 of 0.2 V or more had the right sign. Within one oxidation state, the 46 changes were off by 14% of their measured mean size, and 100% of the 35 of 0.2 V or more had the right sign. The check of ωB97M-V, whose marks were 0.3 V, 50% and 85%, was passed."], "members": [{"member": "n = 1", "note": "[PtCl(OH)₃(H₂O)₂] + 2 H⁺ + 2 e⁻ ⇌ [PtCl(OH)(H₂O)₂] + 2 H₂O.", "ωB97M-V": 0.94, "PBE0-D3(BJ)": 0.91, "r²SCAN-D4": 0.61, "CCSD(T)": 0.92}, {"member": "n = 2", "note": "[PtCl₂(OH)₂(H₂O)₂] + 2 H⁺ + 2 e⁻ ⇌ [PtCl₂(H₂O)₂] + 2 H₂O.", "ωB97M-V": 1.15, "PBE0-D3(BJ)": 1.12, "r²SCAN-D4": 0.83, "CCSD(T)": 1.11}], "agreement": {"margin": 0.05, "all methods": {"on_each_member's_sign": {"agree": 2, "disagree": 0}, "on_each_pair's_order": {"agree": 1, "disagree": 0}}, "PBE0-D3(BJ) against ωB97M-V": {"on_each_member's_sign": {"agree": 2, "disagree": 0}, "on_each_pair's_order": {"agree": 1, "disagree": 0}, "mean_difference": -0.03, "mean_absolute_difference_as_percent_of_the_mean_size": 2.9, "mean_absolute_difference_in_changes_between_members_as_percent_of_their_mean_size": 0.0}, "r²SCAN-D4 against ωB97M-V": {"on_each_member's_sign": {"agree": 2, "disagree": 0}, "on_each_pair's_order": {"agree": 1, "disagree": 0}, "mean_difference": -0.325, "mean_absolute_difference_as_percent_of_the_mean_size": 31.1, "mean_absolute_difference_in_changes_between_members_as_percent_of_their_mean_size": 4.8}, "CCSD(T) against ωB97M-V": {"on_each_member's_sign": {"agree": 2, "disagree": 0}, "on_each_pair's_order": {"agree": 1, "disagree": 0}, "mean_difference": -0.03, "mean_absolute_difference_as_percent_of_the_mean_size": 2.9, "mean_absolute_difference_in_changes_between_members_as_percent_of_their_mean_size": 9.5}}}, {"quantity": "standard potential against the hydrogen electrode, in V, with no outer waters", "methods_and_checks": ["Single points in def2-TZVPD and SMD water, with any CCSD(T) in a local approximation (DLPNO) and near its basis limit, on B3LYP-D4's structures and vibrations of the lowest forms that a learned potential proposed, at 25 °C. Each species' form was chosen by ωB97M-V, allowing for outer waters, and so needn't be its lowest without them, or in another method. Against 76 potentials that were measured, or follow from measured constants, ωB97M-V's values with no outer waters were 0.47 V off on average (83% of their mean size), with a mean error of +0.43. The other methods' average misses were: PBE0-D3(BJ) 0.36, r²SCAN-D4 0.27, LC-ωPBE-D3(BJ) 0.44, CCSD(T) 0.29 (on 12). Between like-charged cases that differ only in the ion or the ligand, the 104 changes were off by 29% of their measured mean size, and 99% of the 83 of 0.2 V or more had the right sign. Within one oxidation state, the 46 changes were off by 18% of their measured mean size, and 100% of the 35 of 0.2 V or more had the right sign. The check of ωB97M-V, whose marks were 0.3 V, 50% and 85%, was missed."], "members": [{"member": "n = 1", "note": "[PtCl(OH)₃(H₂O)₂] + 2 H⁺ + 2 e⁻ ⇌ [PtCl(OH)(H₂O)₂] + 2 H₂O.", "ωB97M-V": 1.15, "PBE0-D3(BJ)": 1.1, "r²SCAN-D4": 0.82, "LC-ωPBE-D3(BJ)": 1.14, "CCSD(T)": 1.13}, {"member": "n = 2", "note": "[PtCl₂(OH)₂(H₂O)₂] + 2 H⁺ + 2 e⁻ ⇌ [PtCl₂(H₂O)₂] + 2 H₂O.", "ωB97M-V": 1.24, "PBE0-D3(BJ)": 1.18, "r²SCAN-D4": 0.9, "LC-ωPBE-D3(BJ)": 1.23, "CCSD(T)": 1.21}], "agreement": {"margin": 0.05, "all methods": {"on_each_member's_sign": {"agree": 2, "disagree": 0}, "on_each_pair's_order": {"agree": 1, "disagree": 0}}, "PBE0-D3(BJ) against ωB97M-V": {"on_each_member's_sign": {"agree": 2, "disagree": 0}, "on_each_pair's_order": {"agree": 1, "disagree": 0}, "mean_difference": -0.055, "mean_absolute_difference_as_percent_of_the_mean_size": 4.6, "mean_absolute_difference_in_changes_between_members_as_percent_of_their_mean_size": 11.1}, "r²SCAN-D4 against ωB97M-V": {"on_each_member's_sign": {"agree": 2, "disagree": 0}, "on_each_pair's_order": {"agree": 1, "disagree": 0}, "mean_difference": -0.335, "mean_absolute_difference_as_percent_of_the_mean_size": 28.0, "mean_absolute_difference_in_changes_between_members_as_percent_of_their_mean_size": 11.1}, "LC-ωPBE-D3(BJ) against ωB97M-V": {"on_each_member's_sign": {"agree": 2, "disagree": 0}, "on_each_pair's_order": {"agree": 1, "disagree": 0}, "mean_difference": -0.01, "mean_absolute_difference_as_percent_of_the_mean_size": 0.8, "mean_absolute_difference_in_changes_between_members_as_percent_of_their_mean_size": 0.0}, "CCSD(T) against ωB97M-V": {"on_each_member's_sign": {"agree": 2, "disagree": 0}, "on_each_pair's_order": {"agree": 1, "disagree": 0}, "mean_difference": -0.025, "mean_absolute_difference_as_percent_of_the_mean_size": 2.1, "mean_absolute_difference_in_changes_between_members_as_percent_of_their_mean_size": 11.1}}}]}